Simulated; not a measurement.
{"formula": "HfTiMoPt", "space_group": "F-43m", "property": "optical response and colour of a metal", "method": {"name": "r²SCAN", "program": "dft", "known_error": "In our tests on 21 metals, its reflectance near 633 nm missed the measured one by 4 percentage points in the median, but by 19 to 28 in copper, TiN and AuAl₂, and in an earlier test by 38 in VN."}, "notes": ["The spectrum is that of independent particles, without local fields or spin–orbit coupling. The free electrons' damping isn't calculated, but taken as 0.1 eV. The transitions between bands are smeared by 0.1 eV, and their lifetimes, which would smooth peaks and dips, are left out.", "A reflectance is a flat surface's at normal incidence, and the colour is that of its mirror reflection in daylight. They and ε are means over polarisations. The film is free-standing and has that mean ε, and the sunlight is AM1.5G. The sphere is far smaller than the wavelength, and a value for a range is a mean over photon energy. The dip is the lowest clear local minimum from 390 to 750 nm, and its place is only rough.", "The lowest plasmon is taken as the first energy at which ε₁ rises through zero with an ε₂ under 2, or under 5 if that zero is sharp. The strongest peak of energy loss can lie far higher. Over 8 eV ε₁ often grazes zero, so the plasmon can be many eV wide, and another zero could have counted. Its energy hasn't been tested against measurement."], "values": {"unscreened_plasma_energy_of_free_electrons_eV": 3.06, "lowest_plasmon_eV": 14.6, "interband_onset_eV": null, "reflectance_percent": {"450 nm": 63, "550 nm": 52, "633 nm": 58, "650 nm": 59}, "permittivity_at_633_nm": {"ε1": 1.8, "ε2": 27}, "dip_in_reflectance": {"wavelength_nm": 550, "reflectance_percent": 52}, "interband_ε2": {"0.5 eV": 60, "0.75 eV": 55, "1 eV": 37, "1.25 eV": 43, "1.5 eV": 41, "2 eV": 26, "3 eV": 22, "5 eV": 8.8}, "colour_CIELAB": {"L*": 79, "a*": 5, "b*": -7, "C*": 9}, "sunlight_absorbed_by_an_opaque_piece_percent": 40, "daylight_through_a_10_nm_film_percent": 17, "absorption_of_a_small_sphere_in_water_um2_per_um3": {"400 to 700 nm": 9.1, "700 to 1350 nm": 3.3}, "mean_interband_ε2_from_800_to_2500_nm": 46}, "structure": {"cell": {"a": 6.427}, "sites": [["Hf", "4a", 0, 0, 0], ["Ti", "4b", 0.5, 0.5, 0.5], ["Mo", "4c", 0.25, 0.25, 0.25], ["Pt", "4d", 0.75, 0.75, 0.75]], "relaxed_in": "r²SCAN", "starting_structure": "a calculated one from the Alexandria database"}, "ground_state": {"method": "r²SCAN", "program": "dft", "energy_above_hull_meV_per_atom": 52, "magnetic_order": "none"}, "notes_on_the_results": {"notes": ["The mean ε₁ first rises through zero at 0.42 eV, but with an ε₂ of 70 that is too damped to count as a plasmon. The lowest zero that is sharp, or has little loss, is the plasmon at 14.60 eV.", "Up to 8 eV, the mean ε₂ of the transitions between bands has local peaks of 35 at 2.6 eV and 12 at 5.7 eV. It is already over 1 at 0.3 eV, the lowest energy that is looked at, so no onset is given. A clear window, in which it stays under 1 just above the plasmon, is looked for only where the plasmon lies under 5 eV.", "Between 0.5 and 5 eV, a small sphere of it in water absorbs with its most prominent peak at 4.96 eV, where its cross-section for each volume is 59 μm² per μm³ and ε is −2.2 + 8.9i. The sphere's plasmon needs ε₁ near −3.5 and a small ε₂."]}, "run_times": {"this_property": ["r²SCAN single point with independent-particle optics (4 atoms, 1,024 k-points, 78 bands, k·p interpolation between the k-points): 31 s on 4 vCPUs (AMD EPYC)."]}}